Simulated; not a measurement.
{"formula": "AlSnSbO6", "space_group": "P-31c", "property": "Mössbauer parameters", "of": {"nucleus": "119Sn"}, "method": {"name": "r²SCAN", "program": "dft", "known_error": "In our tests its isomer shifts missed 27 measured ones by 0.12 mm/s on average, and its splittings were typically a quarter off, and too large for tin(II)."}, "notes": ["The parameters are for atoms at rest. Velocities are for the γ ray of 23.87 keV. The splitting has the sign of eQVzz, for the excited level's tabulated quadrupole moment Q of −132 mb (Stone, IAEA, INDC(NDS)-0833, 2021).", "The isomer shift is against CaSnO₃ or SnO₂, from the density at the nucleus by a straight line that is fitted to the measured shifts of 27 sites. How well it ranks similar crystals hasn't been tested.", "Spin–orbit coupling is left out, which can move the gradients at and beside Sn and Sb. In our tests it moved some heavy elements' by next to nothing, and Bi's in Bi₂Se₃ by over half.", "The remaining notes are on the crystal's structure and ground state.", "The gap in r²SCAN is typically 20 to 30% too narrow, by our tests."], "structure": {"cell": {"a": 4.997, "c": 8.867}, "sites": [["Al", "2c", "1/3", "2/3", 0.25], ["Sn", "2b", 0, 0, 0], ["Sb", "2d", "2/3", "1/3", 0.25], ["O", "12i", 0.0113, 0.3521, 0.1323]], "relaxed_in": "r²SCAN", "starting_structure": "a calculated one from the Alexandria database"}, "values": {"sites": {"Sn": {"isomer_shift_mm_per_s": -0.02, "quadrupole_splitting_mm_per_s": 0.08, "Vzz_1e21_V_per_m2": -1.01, "asymmetry": 0, "Vzz_axis": "along c"}}}, "ground_state": {"method": "r²SCAN", "program": "dft", "energy_above_hull_meV_per_atom": 42, "magnetic_order": "none"}, "notes_on_the_results": {"notes": ["By Löwdin's projections, Sn's valence shell holds 0.81 s and 1.40 p electrons, of which the p orbital along the axis of Vzz holds 0.48 electrons, and the two across it 0.46 each on average. These counts move charge from anions to cations, so they compare only between sites with like neighbours, and to about 0.03 electron. In our tests an imbalance of under 0.2 electron followed the gradient poorly. In a few test crystals an s electron was worth about +3.6 mm/s of shift, and a p electron −0.4."]}, "run_times": {"this_property": ["r²SCAN single point with electric field gradients (18 atoms, 320 k-points): 11 s on 4 vCPUs (AMD EPYC).", "r²SCAN single point (18 atoms, 320 k-points): 17 s on 4 vCPUs (AMD EPYC).", "Together these used 1.9 vCPU-minutes."]}}